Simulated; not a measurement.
{"series": "Core levels after adsorption of HfCp2Me2 on the metals, nitrides and oxides that meet in selective deposition", "what_changes": "the surface", "about": "These values are gathered from the members' own records, and the series may have further members that aren't given here. A pair of members is compared in the methods that have both. The methods disagree on it if two put it in opposite orders, each by more than any stated margin, and it's otherwise too close to tell if one is within that margin. Signs are counted likewise. A percentage is null where the mean size is within the margin. Agreement between methods doesn't show that they're right.", "quantities": [{"quantity": "Hf 4f7/2 binding energy from the Fermi level, in eV", "methods_and_checks": ["Plane-wave PAW DFT in VASP 6.6.1, as the difference of total energies with and without a core hole, corrected on a surface for the hole's periodic images. Each functional takes the same structure, which r²SCAN+rVV10 in our DFT code relaxed, mostly from a learned potential's proposal. Each element's binding energies are tied to one measured line, so the functionals' agreement on their size shows little, and it's their changes between members that test them. The runs have a frozen core, and on our test molecules r²SCAN's 2p shifts of Al, Si, P and S were on average 6 to 7% larger than all-electron PySCF's, by up to 0.6 eV, and some metals' were off by as large a share or more. A small shift whose initial- and final-state parts nearly cancel can be off by a larger one. A member with unlike atoms of an element gives the sort that its note names. Unless the quantity names an element, that atom can be of another element from one member to the next, as the one that binds comes first. Outside metals each face has its own zero, its vacuum level, so a change of binding energy between faces includes that of their potentials, and spectra wouldn't show it as it stands. Members can differ in their site and coverage, and their own records have the known errors."], "members": [{"member": "bare Ru(0001)", "note": "4f7/2 of Hf in HfCp2Me2, bonded to H and 8 C, and to 4 Ru of the surface; its own record has a doubt; its sort is unchecked against measurements", "r²SCAN": 15.38, "RPBE": 15.28, "PBEsol": 15.2}, {"member": "Ru(0001), with a quarter layer of O in hcp hollows (2×2)", "note": "4f7/2 of Hf in HfCp2Me2, bonded to H and 12 C; its sort is unchecked against measurements", "r²SCAN": 15.96, "RPBE": 15.81, "PBEsol": 15.66}, {"member": "bare Mo(110)", "note": "4f7/2 of Hf in HfCp2Me2, bonded to 2 H and 8 C, and to 3 Mo of the surface; its own record has a doubt; its sort is unchecked against measurements", "r²SCAN": 15.24, "RPBE": 15.17, "PBEsol": 15.11}, {"member": "Mo(110), with half a layer of O in threefold hollows (2×1)", "note": "4f7/2 of Hf in HfCp2Me2, bonded to 12 C; its sort is unchecked against measurements", "r²SCAN": 15.92, "RPBE": 15.76, "PBEsol": 15.63}], "agreement": {"margin": 0.1, "all methods": {"on_each_member's_sign": {"agree": 4, "disagree": 0}, "on_each_pair's_order": {"agree": 4, "disagree": 0, "too_close_to_tell": 2}}, "RPBE against r²SCAN": {"on_each_member's_sign": {"agree": 4, "disagree": 0}, "on_each_pair's_order": {"agree": 5, "disagree": 0, "too_close_to_tell": 1}, "mean_difference": -0.12, "mean_absolute_difference_as_percent_of_the_mean_size": 0.8, "mean_absolute_difference_in_changes_between_members_as_percent_of_their_mean_size": 11.9}, "PBEsol against r²SCAN": {"on_each_member's_sign": {"agree": 4, "disagree": 0}, "on_each_pair's_order": {"agree": 4, "disagree": 0, "too_close_to_tell": 2}, "mean_difference": -0.225, "mean_absolute_difference_as_percent_of_the_mean_size": 1.4, "mean_absolute_difference_in_changes_between_members_as_percent_of_their_mean_size": 23.0}}}, {"quantity": "shift from free HfCp2Me2's Hf bonded to 12 C, in eV", "methods_and_checks": ["Plane-wave PAW DFT in VASP 6.6.1, as the difference of total energies with and without a core hole, corrected on a surface for the hole's periodic images. Each functional takes the same structure, which r²SCAN+rVV10 in our DFT code relaxed, mostly from a learned potential's proposal. Each element's binding energies are tied to one measured line, so the functionals' agreement on their size shows little, and it's their changes between members that test them. The runs have a frozen core, and on our test molecules r²SCAN's 2p shifts of Al, Si, P and S were on average 6 to 7% larger than all-electron PySCF's, by up to 0.6 eV, and some metals' were off by as large a share or more. A small shift whose initial- and final-state parts nearly cancel can be off by a larger one. A member with unlike atoms of an element gives the sort that its note names. Unless the quantity names an element, that atom can be of another element from one member to the next, as the one that binds comes first. Outside metals each face has its own zero, its vacuum level, so a change of binding energy between faces includes that of their potentials, and spectra wouldn't show it as it stands. Members can differ in their site and coverage, and their own records have the known errors."], "members": [{"member": "bare Ru(0001)", "note": "4f7/2 of Hf in HfCp2Me2, bonded to H and 8 C, and to 4 Ru of the surface; counted from free HfCp2Me2's Hf bonded to 12 C; its own record has a doubt; its sort is unchecked against measurements", "r²SCAN": -0.53, "RPBE": -0.64, "PBEsol": -0.41}, {"member": "Ru(0001), with a quarter layer of O in hcp hollows (2×2)", "note": "4f7/2 of Hf in HfCp2Me2, bonded to H and 12 C; counted from free HfCp2Me2's Hf bonded to 12 C; its sort is unchecked against measurements", "r²SCAN": 0.21, "RPBE": 0.05, "PBEsol": 0.17}, {"member": "bare Mo(110)", "note": "4f7/2 of Hf in HfCp2Me2, bonded to 2 H and 8 C, and to 3 Mo of the surface; counted from free HfCp2Me2's Hf bonded to 12 C; its own record has a doubt; its sort is unchecked against measurements", "r²SCAN": -1.09, "RPBE": -1.16, "PBEsol": -0.95}, {"member": "Mo(110), with half a layer of O in threefold hollows (2×1)", "note": "4f7/2 of Hf in HfCp2Me2, bonded to 12 C; counted from free HfCp2Me2's Hf bonded to 12 C; its sort is unchecked against measurements", "r²SCAN": 0.05, "RPBE": -0.12, "PBEsol": 0.0}, {"member": "hydroxylated monoclinic HfO₂(-111), with 2.3 terminal OH and 2.3 bridging OH per nm²", "note": "4f7/2 of Hf in HfCp2Me2, bonded to 12 C; counted from free HfCp2Me2's Hf bonded to 12 C; its sort is unchecked against measurements", "r²SCAN": 0.05, "HSE06": 0.07, "PBEsol": -0.02}, {"member": "amorphous SiO₂ with 4.1 OH per nm²", "note": "4f7/2 of Hf in HfCp2Me2 (which has no bond to the surface), bonded to 12 C; counted from free HfCp2Me2's Hf bonded to 12 C; its sort is unchecked against measurements", "r²SCAN": -0.17, "HSE06": -0.18, "PBEsol": -0.23}, {"member": "α-cristobalite SiO₂(101) with 4.9 single silanols per nm²", "note": "4f7/2 of Hf in HfCp2Me2 (which has no bond to the surface), bonded to 12 C; counted from free HfCp2Me2's Hf bonded to 12 C; its sort is unchecked against measurements", "r²SCAN": -0.22, "HSE06": -0.23, "PBEsol": -0.25}], "agreement": {"margin": 0.1, "all methods": {"on_each_member's_sign": {"agree": 4, "disagree": 0, "too_close_to_tell": 3}, "on_each_pair's_order": {"agree": 19, "disagree": 0, "too_close_to_tell": 2}}, "PBEsol against r²SCAN": {"on_each_member's_sign": {"agree": 5, "disagree": 0, "too_close_to_tell": 2}, "on_each_pair's_order": {"agree": 19, "disagree": 0, "too_close_to_tell": 2}, "mean_difference": 0.00143, "mean_absolute_difference_as_percent_of_the_mean_size": 22.0, "mean_absolute_difference_in_changes_between_members_as_percent_of_their_mean_size": 18.9}, "RPBE against r²SCAN": {"on_each_member's_sign": {"agree": 2, "disagree": 0, "too_close_to_tell": 2}, "on_each_pair's_order": {"agree": 6, "disagree": 0}, "mean_difference": -0.127, "mean_absolute_difference_as_percent_of_the_mean_size": 27.1, "mean_absolute_difference_in_changes_between_members_as_percent_of_their_mean_size": 7.8}, "HSE06 against r²SCAN": {"on_each_member's_sign": {"agree": 2, "disagree": 0, "too_close_to_tell": 1}, "on_each_pair's_order": {"agree": 2, "disagree": 0, "too_close_to_tell": 1}, "mean_difference": 0.0, "mean_absolute_difference_as_percent_of_the_mean_size": 9.1, "mean_absolute_difference_in_changes_between_members_as_percent_of_their_mean_size": 11.1}}}, {"quantity": "C 1s binding energy from the Fermi level, in eV", "methods_and_checks": ["Plane-wave PAW DFT in VASP 6.6.1, as the difference of total energies with and without a core hole, corrected on a surface for the hole's periodic images. Each functional takes the same structure, which r²SCAN+rVV10 in our DFT code relaxed, mostly from a learned potential's proposal. Each element's binding energies are tied to one measured line, so the functionals' agreement on their size shows little, and it's their changes between members that test them. The runs have a frozen core, and on our test molecules r²SCAN's 2p shifts of Al, Si, P and S were on average 6 to 7% larger than all-electron PySCF's, by up to 0.6 eV, and some metals' were off by as large a share or more. A small shift whose initial- and final-state parts nearly cancel can be off by a larger one. A member with unlike atoms of an element gives the sort that its note names. Unless the quantity names an element, that atom can be of another element from one member to the next, as the one that binds comes first. Outside metals each face has its own zero, its vacuum level, so a change of binding energy between faces includes that of their potentials, and spectra wouldn't show it as it stands. Members can differ in their site and coverage, and their own records have the known errors."], "members": [{"member": "bare Ru(0001)", "note": "1s of C in HfCp2Me2, bonded to 3 H and Hf, and to 3 Ru of the surface; its own record has a doubt; its sort is unchecked against measurements", "r²SCAN": 284.88, "RPBE": 284.9, "PBEsol": 284.97}, {"member": "Ru(0001), with a quarter layer of O in hcp hollows (2×2)", "note": "1s of C in HfCp2Me2, bonded to 3 H and Hf, and to Ru of the surface; its sort is unchecked against measurements", "r²SCAN": 283.95, "RPBE": 284.04, "PBEsol": 284.04}, {"member": "bare Mo(110)", "note": "1s of C in HfCp2Me2, bonded to 3 H and Hf, and to 3 Mo of the surface; its own record has a doubt; its sort is unchecked against measurements", "r²SCAN": 284.93, "RPBE": 284.93, "PBEsol": 285.0}, {"member": "Mo(110), with half a layer of O in threefold hollows (2×1)", "note": "1s of C in HfCp2Me2, bonded to 3 H and Hf, and to 2 Mo of the surface; its sort is unchecked against measurements", "r²SCAN": 284.52, "RPBE": 284.57, "PBEsol": 284.57}], "agreement": {"margin": 0.1, "all methods": {"on_each_member's_sign": {"agree": 4, "disagree": 0}, "on_each_pair's_order": {"agree": 5, "disagree": 0, "too_close_to_tell": 1}}, "RPBE against r²SCAN": {"on_each_member's_sign": {"agree": 4, "disagree": 0}, "on_each_pair's_order": {"agree": 5, "disagree": 0, "too_close_to_tell": 1}, "mean_difference": 0.04, "mean_absolute_difference_as_percent_of_the_mean_size": 0.0, "mean_absolute_difference_in_changes_between_members_as_percent_of_their_mean_size": 9.1}, "PBEsol against r²SCAN": {"on_each_member's_sign": {"agree": 4, "disagree": 0}, "on_each_pair's_order": {"agree": 5, "disagree": 0, "too_close_to_tell": 1}, "mean_difference": 0.075, "mean_absolute_difference_as_percent_of_the_mean_size": 0.0, "mean_absolute_difference_in_changes_between_members_as_percent_of_their_mean_size": 4.2}}}, {"quantity": "shift from free HfCp2Me2's C bonded to 3 H and Hf, in eV", "methods_and_checks": ["Plane-wave PAW DFT in VASP 6.6.1, as the difference of total energies with and without a core hole, corrected on a surface for the hole's periodic images. Each functional takes the same structure, which r²SCAN+rVV10 in our DFT code relaxed, mostly from a learned potential's proposal. Each element's binding energies are tied to one measured line, so the functionals' agreement on their size shows little, and it's their changes between members that test them. The runs have a frozen core, and on our test molecules r²SCAN's 2p shifts of Al, Si, P and S were on average 6 to 7% larger than all-electron PySCF's, by up to 0.6 eV, and some metals' were off by as large a share or more. A small shift whose initial- and final-state parts nearly cancel can be off by a larger one. A member with unlike atoms of an element gives the sort that its note names. Unless the quantity names an element, that atom can be of another element from one member to the next, as the one that binds comes first. Outside metals each face has its own zero, its vacuum level, so a change of binding energy between faces includes that of their potentials, and spectra wouldn't show it as it stands. Members can differ in their site and coverage, and their own records have the known errors."], "members": [{"member": "bare Ru(0001)", "note": "1s of C in HfCp2Me2, bonded to 3 H and Hf, and to 3 Ru of the surface; counted from free HfCp2Me2's C bonded to 3 H and Hf; its own record has a doubt; its sort is unchecked against measurements", "r²SCAN": 1.5, "RPBE": 1.36, "PBEsol": 1.59}, {"member": "Ru(0001), with a quarter layer of O in hcp hollows (2×2)", "note": "1s of C in HfCp2Me2, bonded to 3 H and Hf, and to Ru of the surface; counted from free HfCp2Me2's C bonded to 3 H and Hf; its sort is unchecked against measurements", "r²SCAN": 0.74, "RPBE": 0.65, "PBEsol": 0.78}, {"member": "bare Mo(110)", "note": "1s of C in HfCp2Me2, bonded to 3 H and Hf, and to 3 Mo of the surface; counted from free HfCp2Me2's C bonded to 3 H and Hf; its own record has a doubt; its sort is unchecked against measurements", "r²SCAN": 1.14, "RPBE": 0.97, "PBEsol": 1.18}, {"member": "Mo(110), with half a layer of O in threefold hollows (2×1)", "note": "1s of C in HfCp2Me2, bonded to 3 H and Hf, and to 2 Mo of the surface; counted from free HfCp2Me2's C bonded to 3 H and Hf; its sort is unchecked against measurements", "r²SCAN": 1.18, "RPBE": 1.07, "PBEsol": 1.16}, {"member": "hydroxylated monoclinic HfO₂(-111), with 2.3 terminal OH and 2.3 bridging OH per nm²", "note": "1s of C in HfCp2Me2, bonded to 3 H and Hf, and to Hf of the surface; counted from free HfCp2Me2's C bonded to 3 H and Hf; its sort is unchecked against measurements", "r²SCAN": 0.17, "HSE06": 0.18, "PBEsol": 0.08}, {"member": "amorphous SiO₂ with 4.1 OH per nm²", "note": "1s of C in HfCp2Me2 (which has no bond to the surface), bonded to 3 H and Hf; the mean of 1 at -0.47 and 1 at 0.17 in r²SCAN; counted from free HfCp2Me2's C bonded to 3 H and Hf; its sort is unchecked against measurements", "r²SCAN": -0.15, "HSE06": -0.16, "PBEsol": -0.21}, {"member": "α-cristobalite SiO₂(101) with 4.9 single silanols per nm²", "note": "1s of C in HfCp2Me2 (which has no bond to the surface), bonded to 3 H and Hf; counted from free HfCp2Me2's C bonded to 3 H and Hf; its sort is unchecked against measurements", "r²SCAN": -0.26, "HSE06": -0.27, "PBEsol": -0.28}], "agreement": {"margin": 0.1, "all methods": {"on_each_member's_sign": {"agree": 6, "disagree": 0, "too_close_to_tell": 1}, "on_each_pair's_order": {"agree": 19, "disagree": 0, "too_close_to_tell": 2}}, "PBEsol against r²SCAN": {"on_each_member's_sign": {"agree": 6, "disagree": 0, "too_close_to_tell": 1}, "on_each_pair's_order": {"agree": 19, "disagree": 0, "too_close_to_tell": 2}, "mean_difference": -0.00286, "mean_absolute_difference_as_percent_of_the_mean_size": 7.0, "mean_absolute_difference_in_changes_between_members_as_percent_of_their_mean_size": 9.0}, "RPBE against r²SCAN": {"on_each_member's_sign": {"agree": 4, "disagree": 0}, "on_each_pair's_order": {"agree": 5, "disagree": 0, "too_close_to_tell": 1}, "mean_difference": -0.127, "mean_absolute_difference_as_percent_of_the_mean_size": 11.2, "mean_absolute_difference_in_changes_between_members_as_percent_of_their_mean_size": 11.6}, "HSE06 against r²SCAN": {"on_each_member's_sign": {"agree": 3, "disagree": 0}, "on_each_pair's_order": {"agree": 3, "disagree": 0}, "mean_difference": -0.00333, "mean_absolute_difference_as_percent_of_the_mean_size": 5.2, "mean_absolute_difference_in_changes_between_members_as_percent_of_their_mean_size": 4.7}}}, {"quantity": "shift from free HfCp2Me2's C bonded to H, 2 C and Hf, in eV", "methods_and_checks": ["Plane-wave PAW DFT in VASP 6.6.1, as the difference of total energies with and without a core hole, corrected on a surface for the hole's periodic images. Each functional takes the same structure, which r²SCAN+rVV10 in our DFT code relaxed, mostly from a learned potential's proposal. Each element's binding energies are tied to one measured line, so the functionals' agreement on their size shows little, and it's their changes between members that test them. The runs have a frozen core, and on our test molecules r²SCAN's 2p shifts of Al, Si, P and S were on average 6 to 7% larger than all-electron PySCF's, by up to 0.6 eV, and some metals' were off by as large a share or more. A small shift whose initial- and final-state parts nearly cancel can be off by a larger one. A member with unlike atoms of an element gives the sort that its note names. Unless the quantity names an element, that atom can be of another element from one member to the next, as the one that binds comes first. Outside metals each face has its own zero, its vacuum level, so a change of binding energy between faces includes that of their potentials, and spectra wouldn't show it as it stands. Members can differ in their site and coverage, and their own records have the known errors."], "members": [{"member": "bare Ru(0001)", "note": "1s of C in HfCp2Me2, bonded to H and 2 C, and to 3 Ru of the surface; counted from free HfCp2Me2's C bonded to H, 2 C and Hf; its own record has a doubt; its sort is unchecked against measurements", "r²SCAN": -0.21, "RPBE": -0.3, "PBEsol": -0.05}, {"member": "Ru(0001), with a quarter layer of O in hcp hollows (2×2)", "note": "1s of C in HfCp2Me2, bonded to H, 2 C and Hf; counted from free HfCp2Me2's C bonded to H, 2 C and Hf; its own record has a doubt; its sort is unchecked against measurements. With a hole in every cell the work function is under 2 eV, so the species probably draws too many electrons.", "r²SCAN": 0.38, "RPBE": 0.26, "PBEsol": 0.35}, {"member": "bare Mo(110)", "note": "1s of C in HfCp2Me2, bonded to H and 2 C, and to 3 Mo of the surface; counted from free HfCp2Me2's C bonded to H, 2 C and Hf; its own record has a doubt; its sort is unchecked against measurements", "r²SCAN": -0.65, "RPBE": -0.72, "PBEsol": -0.48}, {"member": "Mo(110), with half a layer of O in threefold hollows (2×1)", "note": "1s of C in HfCp2Me2, bonded to H, 2 C and Hf; counted from free HfCp2Me2's C bonded to H, 2 C and Hf; its own record has a doubt; its sort is unchecked against measurements. With a hole in every cell the work function is under 2 eV, so the species probably draws too many electrons.", "r²SCAN": 0.34, "RPBE": 0.19, "PBEsol": 0.27}, {"member": "hydroxylated monoclinic HfO₂(-111), with 2.3 terminal OH and 2.3 bridging OH per nm²", "note": "1s of C in HfCp2Me2, bonded to H, 2 C and Hf; counted from free HfCp2Me2's C bonded to H, 2 C and Hf; its sort is unchecked against measurements", "r²SCAN": -0.1, "HSE06": -0.09, "PBEsol": -0.16}, {"member": "amorphous SiO₂ with 4.1 OH per nm²", "note": "1s of C in HfCp2Me2 (which has no bond to the surface), bonded to H, 2 C and Hf; counted from free HfCp2Me2's C bonded to H, 2 C and Hf; its sort is unchecked against measurements", "r²SCAN": -0.35, "HSE06": -0.36, "PBEsol": -0.4}, {"member": "α-cristobalite SiO₂(101) with 4.9 single silanols per nm²", "note": "1s of C in HfCp2Me2 (which has no bond to the surface), bonded to H, 2 C and Hf; counted from free HfCp2Me2's C bonded to H, 2 C and Hf; its sort is unchecked against measurements", "r²SCAN": -0.37, "HSE06": -0.39, "PBEsol": -0.41}], "agreement": {"margin": 0.1, "all methods": {"on_each_member's_sign": {"agree": 5, "disagree": 0, "too_close_to_tell": 2}, "on_each_pair's_order": {"agree": 16, "disagree": 1, "too_close_to_tell": 4}}, "PBEsol against r²SCAN": {"on_each_member's_sign": {"agree": 5, "disagree": 0, "too_close_to_tell": 2}, "on_each_pair's_order": {"agree": 16, "disagree": 1, "too_close_to_tell": 4}, "mean_difference": 0.0114, "mean_absolute_difference_as_percent_of_the_mean_size": 24.2, "mean_absolute_difference_in_changes_between_members_as_percent_of_their_mean_size": 24.8}, "RPBE against r²SCAN": {"on_each_member's_sign": {"agree": 4, "disagree": 0}, "on_each_pair's_order": {"agree": 5, "disagree": 0, "too_close_to_tell": 1}, "mean_difference": -0.107, "mean_absolute_difference_as_percent_of_the_mean_size": 27.2, "mean_absolute_difference_in_changes_between_members_as_percent_of_their_mean_size": 7.4}, "HSE06 against r²SCAN": {"on_each_member's_sign": {"agree": 2, "disagree": 0, "too_close_to_tell": 1}, "on_each_pair's_order": {"agree": 2, "disagree": 0, "too_close_to_tell": 1}, "mean_difference": -0.00667, "mean_absolute_difference_as_percent_of_the_mean_size": 4.9, "mean_absolute_difference_in_changes_between_members_as_percent_of_their_mean_size": 11.1}}}, {"quantity": "shift from the substrate's own line, of a surface atom that the species has changed, in eV", "methods_and_checks": ["Plane-wave PAW DFT in VASP 6.6.1, as the difference of total energies with and without a core hole, corrected on a surface for the hole's periodic images. Each functional takes the same structure, which r²SCAN+rVV10 in our DFT code relaxed, mostly from a learned potential's proposal. Each element's binding energies are tied to one measured line, so the functionals' agreement on their size shows little, and it's their changes between members that test them. The runs have a frozen core, and on our test molecules r²SCAN's 2p shifts of Al, Si, P and S were on average 6 to 7% larger than all-electron PySCF's, by up to 0.6 eV, and some metals' were off by as large a share or more. A small shift whose initial- and final-state parts nearly cancel can be off by a larger one. A member with unlike atoms of an element gives the sort that its note names. Unless the quantity names an element, that atom can be of another element from one member to the next, as the one that binds comes first. Outside metals each face has its own zero, its vacuum level, so a change of binding energy between faces includes that of their potentials, and spectra wouldn't show it as it stands. Members can differ in their site and coverage, and their own records have the known errors."], "members": [{"member": "bare Ru(0001)", "note": "3d5/2 of surface Ru bonded to 9 Ru, and to C and Hf of the species; its own record has a doubt; its sort is unchecked against measurements", "r²SCAN": -0.3, "RPBE": -0.29, "PBEsol": -0.29}, {"member": "Ru(0001), with a quarter layer of O in hcp hollows (2×2)", "note": "3d5/2 of surface Ru bonded to 9 Ru, and to C of the species; its sort is unchecked against measurements", "r²SCAN": -0.32, "RPBE": -0.29, "PBEsol": -0.28}, {"member": "bare Mo(110)", "note": "3d5/2 of surface Mo bonded to 10 Mo, and to 2 C of the species; its own record has a doubt; its sort is unchecked against measurements", "r²SCAN": -0.02, "RPBE": -0.05, "PBEsol": -0.04}, {"member": "Mo(110), with half a layer of O in threefold hollows (2×1)", "note": "3d5/2 of surface Mo bonded to O and 10 Mo, and to C of the species; its sort is unchecked against measurements", "r²SCAN": 0.23, "RPBE": 0.18, "PBEsol": 0.18}, {"member": "hydroxylated monoclinic HfO₂(-111), with 2.3 terminal OH and 2.3 bridging OH per nm²", "note": "4f7/2 of surface Hf bonded to 6 O and H, and to C of the species; its sort is unchecked against measurements", "r²SCAN": 0.17, "HSE06": 0.2, "PBEsol": 0.14}], "agreement": {"margin": 0.1, "all methods": {"on_each_member's_sign": {"agree": 4, "disagree": 0, "too_close_to_tell": 1}, "on_each_pair's_order": {"agree": 8, "disagree": 0, "too_close_to_tell": 2}}, "PBEsol against r²SCAN": {"on_each_member's_sign": {"agree": 4, "disagree": 0, "too_close_to_tell": 1}, "on_each_pair's_order": {"agree": 8, "disagree": 0, "too_close_to_tell": 2}, "mean_difference": -0.01, "mean_absolute_difference_as_percent_of_the_mean_size": 14.4, "mean_absolute_difference_in_changes_between_members_as_percent_of_their_mean_size": 14.0}, "RPBE against r²SCAN": {"on_each_member's_sign": {"agree": 3, "disagree": 0, "too_close_to_tell": 1}, "on_each_pair's_order": {"agree": 5, "disagree": 0, "too_close_to_tell": 1}, "mean_difference": -0.01, "mean_absolute_difference_as_percent_of_the_mean_size": 13.8, "mean_absolute_difference_in_changes_between_members_as_percent_of_their_mean_size": 14.5}}}, {"quantity": "Hf 4f7/2 binding energy from the clean face's vacuum level, in eV", "methods_and_checks": ["Plane-wave PAW DFT in VASP 6.6.1, as the difference of total energies with and without a core hole, corrected on a surface for the hole's periodic images. Each functional takes the same structure, which r²SCAN+rVV10 in our DFT code relaxed, mostly from a learned potential's proposal. Each element's binding energies are tied to one measured line, so the functionals' agreement on their size shows little, and it's their changes between members that test them. The runs have a frozen core, and on our test molecules r²SCAN's 2p shifts of Al, Si, P and S were on average 6 to 7% larger than all-electron PySCF's, by up to 0.6 eV, and some metals' were off by as large a share or more. A small shift whose initial- and final-state parts nearly cancel can be off by a larger one. A member with unlike atoms of an element gives the sort that its note names. Unless the quantity names an element, that atom can be of another element from one member to the next, as the one that binds comes first. Outside metals each face has its own zero, its vacuum level, so a change of binding energy between faces includes that of their potentials, and spectra wouldn't show it as it stands. Members can differ in their site and coverage, and their own records have the known errors."], "members": [{"member": "hydroxylated monoclinic HfO₂(-111), with 2.3 terminal OH and 2.3 bridging OH per nm²", "note": "4f7/2 of Hf in HfCp2Me2, bonded to 12 C; its sort is unchecked against measurements", "r²SCAN": 21.01, "HSE06": 20.85, "PBEsol": 20.77}, {"member": "amorphous SiO₂ with 4.1 OH per nm²", "note": "4f7/2 of Hf in HfCp2Me2 (which has no bond to the surface), bonded to 12 C; its sort is unchecked against measurements", "r²SCAN": 20.79, "HSE06": 20.6, "PBEsol": 20.57}, {"member": "α-cristobalite SiO₂(101) with 4.9 single silanols per nm²", "note": "4f7/2 of Hf in HfCp2Me2 (which has no bond to the surface), bonded to 12 C; its sort is unchecked against measurements", "r²SCAN": 20.74, "HSE06": 20.56, "PBEsol": 20.55}], "agreement": {"margin": 0.1, "all methods": {"on_each_member's_sign": {"agree": 3, "disagree": 0}, "on_each_pair's_order": {"agree": 2, "disagree": 0, "too_close_to_tell": 1}}, "HSE06 against r²SCAN": {"on_each_member's_sign": {"agree": 3, "disagree": 0}, "on_each_pair's_order": {"agree": 2, "disagree": 0, "too_close_to_tell": 1}, "mean_difference": -0.177, "mean_absolute_difference_as_percent_of_the_mean_size": 0.8, "mean_absolute_difference_in_changes_between_members_as_percent_of_their_mean_size": 11.1}, "PBEsol against r²SCAN": {"on_each_member's_sign": {"agree": 3, "disagree": 0}, "on_each_pair's_order": {"agree": 2, "disagree": 0, "too_close_to_tell": 1}, "mean_difference": -0.217, "mean_absolute_difference_as_percent_of_the_mean_size": 1.0, "mean_absolute_difference_in_changes_between_members_as_percent_of_their_mean_size": 18.5}}}, {"quantity": "C 1s binding energy from the clean face's vacuum level, in eV", "methods_and_checks": ["Plane-wave PAW DFT in VASP 6.6.1, as the difference of total energies with and without a core hole, corrected on a surface for the hole's periodic images. Each functional takes the same structure, which r²SCAN+rVV10 in our DFT code relaxed, mostly from a learned potential's proposal. Each element's binding energies are tied to one measured line, so the functionals' agreement on their size shows little, and it's their changes between members that test them. The runs have a frozen core, and on our test molecules r²SCAN's 2p shifts of Al, Si, P and S were on average 6 to 7% larger than all-electron PySCF's, by up to 0.6 eV, and some metals' were off by as large a share or more. A small shift whose initial- and final-state parts nearly cancel can be off by a larger one. A member with unlike atoms of an element gives the sort that its note names. Unless the quantity names an element, that atom can be of another element from one member to the next, as the one that binds comes first. Outside metals each face has its own zero, its vacuum level, so a change of binding energy between faces includes that of their potentials, and spectra wouldn't show it as it stands. Members can differ in their site and coverage, and their own records have the known errors."], "members": [{"member": "hydroxylated monoclinic HfO₂(-111), with 2.3 terminal OH and 2.3 bridging OH per nm²", "note": "1s of C in HfCp2Me2, bonded to 3 H and Hf, and to Hf of the surface; its sort is unchecked against measurements", "r²SCAN": 288.59, "HSE06": 288.63, "PBEsol": 288.64}, {"member": "amorphous SiO₂ with 4.1 OH per nm²", "note": "1s of C in HfCp2Me2 (which has no bond to the surface), bonded to 3 H and Hf; the mean of 1 at 287.95 and 1 at 288.59 in r²SCAN; its sort is unchecked against measurements", "r²SCAN": 288.27, "HSE06": 288.29, "PBEsol": 288.35}, {"member": "α-cristobalite SiO₂(101) with 4.9 single silanols per nm²", "note": "1s of C in HfCp2Me2 (which has no bond to the surface), bonded to H, 2 C and Hf; its sort is unchecked against measurements", "r²SCAN": 289.77, "HSE06": 289.83, "PBEsol": 289.82}]}]}